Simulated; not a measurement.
{"formula": "CuZnPdO4", "space_group": "Imma", "property": "relaxed structure and formation energy", "method": {"name": "r²SCAN", "program": "dft", "known_error": "On oxides and halides in our tests, it missed measured formation enthalpies by 0.07 eV per atom and volumes by 1% on average. Its competing phases and elements may have used any of our builds. Put on one zero, their energies agreed within 0.13 meV per atom in nine of ten, but about one magnetic run in fifty ended in another state."}, "notes": ["A learned potential took the relaxation's first steps, and DFT finished it. No distortion of lower symmetry was looked for, except any that an order of spins or orbitals brings, so the crystal may be unstable against one.", "The hull is built from a list of measured and predicted phases of these elements, in the same method. Most of those were relaxed by a learned potential and then loosely by DFT, which in a few left the potential's cell as it was.", "In our tests the cohesive energies of 22 transition metals missed by 0.4 eV per atom on average, and a compound carries its elements' errors in proportion.", "A label such as O1 counts that element's sites, in the structure's order.", "Our list of phases has no other structure of this formula, so none was compared.", "r²SCAN binds monovalent Cu in oxides too weakly against divalent Cu and the metal, by about 0.1 eV for each Cu atom in our test against measurement. So it makes Cu₂O unstable against CuO and Cu, though the real one is stable.", "Its gap is called direct or indirect in the zone of the magnetic cell, which is twice as large as the crystal's primitive cell and folds its bands.", "r²SCAN can choose the wrong magnetic order, or give one to a crystal that really has none."], "caution": "Some of these results are doubtful; see the notes after them.", "values": {"formation_energy_eV_per_atom": -0.913, "energy_above_hull_meV_per_atom": 1, "cohesive_energy_eV_per_atom": 3.89, "band_gap_eV": 0.33, "gap_is_direct": false, "least_direct_gap_eV": 0.52, "density_g_per_cm3": 6.52, "volume_Å3_per_atom": 10.9, "magnetic_order": "antiferromagnetic", "kind_of_order_is_decided_in_this_method": true, "net_moment_μB_per_formula_unit": 0.0, "dimensions_of_bonding": 3, "is_polar": false, "nearest_neighbours_Å": {"Cu–O": 1.96, "Zn–O": 1.97, "Pd–O": 2.01}, "neighbours": {"Cu": "6 O (4 at 1.96 and 2 at 2.39 Å) [CuO₆ octahedron, uneven bonds, angles 81 to 99°]", "Zn": "4 O (2 at 1.97 and 2 at 1.98 Å) [ZnO₄ tetrahedron, angles 99 to 114°]", "Pd": "6 O at 2.01 Å [PdO₆ octahedron, angles 84 to 96°]", "O1": "2 Cu at 1.96 Å, 1 Zn at 1.97 Å and 1 Pd at 2.01 Å", "O2": "1 Zn at 1.98 Å, 2 Pd at 2.01 Å and 1 Cu at 2.39 Å"}, "shortest_distances_of_other_pairs_Å": {"Cu–Cu": 2.84, "Pd–Pd": 2.98, "Cu–Pd": 3.05, "Zn–Zn": 3.29, "Cu–Zn": 3.4, "Zn–Pd": 3.43}, "lowest_mixture_of_other_formulas": [{"formula": "Zn2PdO4", "space_group": "P4_122", "share_of_atoms": 0.4, "formation_energy_eV_per_atom": -1.18, "structure_is_from": "Alexandria"}, {"formula": "ZnPd3O6", "space_group": "Cmmm", "share_of_atoms": 0.286, "formation_energy_eV_per_atom": -0.772, "structure_is_by_analogy": true}, {"formula": "Cu3O4", "space_group": "P2_1/c", "share_of_atoms": 0.2, "formation_energy_eV_per_atom": -0.668, "structure_is_by_analogy": true}, {"formula": "CuO", "space_group": "C2/c", "share_of_atoms": 0.114, "formation_energy_eV_per_atom": -0.771, "structure_is_from": "the Materials Project"}], "energy_above_that_mixture_meV_per_atom": 1}, "structure": {"cell": {"a": 5.684, "b": 5.952, "c": 9.02}, "sites": [["Cu", "4c", 0.25, 0.25, 0.25], ["Zn", "4e", 0, 0.25, 0.6577], ["Pd", "4a", 0, 0, 0], ["O", "8h", 0, 0.0277, 0.2226], ["O", "8i", 0.2358, 0.25, 0.9856]], "relaxed_in": "r²SCAN", "before_relaxation": {"source": "a calculated one from the Alexandria database", "space_group": "Imma", "cell": {"a": 5.748, "b": 6.048, "c": 9.196}, "sites": [["Cu", "4c", 0.25, 0.25, 0.25], ["Zn", "4e", 0, 0.25, 0.6581], ["Pd", "4a", 0, 0, 0], ["O", "8h", 0, 0.0295, 0.2221], ["O", "8i", 0.2373, 0.25, 0.986]]}}, "notes_on_the_results": {"notes": ["Through its 6 O, Cu shares edges with 2 Cu and 4 Pd, and corners with 6 Zn. Through its 4 O, Zn shares corners with 6 Cu and 6 Pd. Through its 6 O, Pd shares edges with 4 Cu and 2 Pd, and corners with 6 Zn.", "The formation energy is relative to fcc Cu, hcp Zn, fcc Pd (ferromagnetic in r²SCAN, unlike the real metal; the moments lower that metal by about 10 meV per Pd atom) and O₂ molecules.", "Without a U, the gap in r²SCAN of a compound with moments on an open d shell can be several times too narrow."]}, "run_times": {"relaxation_and_ground_state": ["The learned potential PET-MAD, first guess at the structure, which DFT may not use (14 atoms): 15 s on 4 vCPUs (AMD EPYC).", "r²SCAN single point, 6 runs (14 atoms): from 13 s (180 k-points, light settings) to 39 s (6×6×6 k-mesh, spin-polarised, light settings) on 4 vCPUs, summing to 2.6 min.", "r²SCAN single point, 15 runs (spin-polarised): from 8 s (14 atoms, 180 k-points, light settings) to 79 s (28 atoms, 288 k-points) on 16 vCPUs (AMD EPYC), summing to 6.5 min.", "r²SCAN relaxation, 2 runs (spin-polarised): 20 s (14 atoms, 245 k-points, 6 steps) and 2.8 min (28 atoms, 288 k-points, 5 steps) on 16 vCPUs (AMD EPYC).", "r²SCAN single point with band energies, 3 runs (28 atoms, 288 k-points, spin-polarised): from 95 s (bands at 20 k-points) to 3.1 min (bands at 149 k-points) on 16 vCPUs (AMD EPYC), summing to 6.4 min.", "Together these used 4.5 vCPU-hours."]}}